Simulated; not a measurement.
{"formula": "NaLi2CuH4", "space_group": "I-42m", "property": "effective masses", "method": {"name": "r²SCAN without spin–orbit coupling or phonons, as the bare bands' conductivity masses, averaged over each edge's carriers at 300 K", "program": "The DFT code and BoltzTraP2 26.3.1", "known_error": "In our tests against HSE06 with spin–orbit coupling, r²SCAN's mean masses were 8% off for the electrons of 12 semiconductors and 13% off for the holes of nine, which were mostly too light."}, "notes": ["A carrier's mass is the harmonic mean over directions.", "The distance to the next band is the least at one k-point, among the states within 0.1 eV of the edge.", "Coordinates of k are in the reciprocal axes of the conventional cell.", "The remaining notes are on the crystal's structure and ground state.", "The gap in r²SCAN is typically 20 to 30% too narrow, by our tests."], "structure": {"cell": {"a": 4.785, "c": 6.928}, "sites": [["Na", "2a", 0, 0, 0], ["Li", "4d", 0, 0.5, 0.25], ["Cu", "2b", 0, 0, 0.5], ["H", "8i", 0.1953, 0.1953, 0.3656]], "relaxed_in": "r²SCAN", "starting_structure": "a calculated one from the Alexandria database"}, "values": {"electron_mass_mₑ": 0.53, "electron_masses_by_direction_mₑ": {"in the ab plane": 0.59, "along c": 0.43}, "electron_density_of_states_mass_mₑ": 0.84, "effective_density_of_conduction_states_at_300_K_per_cm3": 1.9e+19, "conduction_bottom_at": "zone-boundary point k = (0.5, 0.5, 0)", "distance_to_the_next_conduction_band_eV": 0.21, "hole_mass_mₑ": 1.0, "hole_masses_by_direction_mₑ": {"in the ab plane": 1.4, "along c": 0.71}, "hole_density_of_states_mass_mₑ": 1.0, "effective_density_of_valence_states_at_300_K_per_cm3": 2.6e+19, "valence_top_at": "Γ", "distance_to_the_next_valence_band_eV": 0.36}, "ground_state": {"method": "r²SCAN", "program": "dft", "energy_above_hull_meV_per_atom": 27, "magnetic_order": "none"}, "run_times": {"this_property": ["r²SCAN single point with band energies, 6 runs (8 atoms, 5×5×5 k-mesh): from 9 s (bands at 75 k-points) to 16 s (bands at 320 k-points) on 4 vCPUs (Intel Xeon), summing to 79 s.", "BoltzTraP2, band interpolation and Boltzmann transport (8 atoms, 5 bands, 555 irreducible k-points): 37 s on 4 vCPUs (Intel Xeon).", "Together these used 7.7 vCPU-minutes."]}}